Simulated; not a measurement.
{"formula": "V4O7", "space_group": "P-1", "property": "sound speeds, the Debye temperature, and rough estimates of the thermal conductivity", "method": {"name": "Christoffel's equation for sound, starting from the crystal as relaxed in optB88-vdW", "program": "VASP 6.6.1", "run_in": "optB88-vdW", "by_quantity": ["Debye temperature, longitudinal speed of sound, transverse speed of sound: optB88-vdW, from the elastic constants"], "in_general": "The elastic constants, from strained cells in the ground state's own method, give the speeds and the Debye temperature. Cahill's model gives the conductivity of a glass, and Slack's formula a rough one for the crystal, with no scattering calculated and the anharmonicity guessed from Poisson's ratio. In our test on 51 measured crystals, with r²SCAN's elastic constants, Slack's was typically off by a factor of 2.6, either way. The ground state's own program gives the stresses. Our own scripts fit the elastic constants to them, and apply the published formulas.", "caveats": ["The ground state's runs didn't search the filling of the open d or f shell, so a state of lower energy, perhaps with a gap, may have been missed."]}, "values": {"longitudinal_sound_speed_of_a_polycrystal_in_km/s": 8.3, "shear_sound_speed_of_a_polycrystal_in_km/s": 4.31, "Debye_mean_of_the_sound_speeds_in_km/s": 4.81, "highest_sound_speed_in_any_direction_in_km/s": 8.74, "lowest_sound_speed_in_any_direction_in_km/s": 3.52, "acoustic_impedance_of_a_polycrystal_in_MRayl": 39.2, "Debye_temperature_from_the_elastic_constants_in_K": 662, "least_lattice_thermal_conductivity_at_300_K_by_Cahill's_model_in_W/(m_K)": 1.47, "lattice_thermal_conductivity_at_300_K_by_Slack's_formula_in_W/(m_K)": null}, "structure": {"cell": {"a": 5.53, "b": 6.786, "c": 7.023, "alpha": 64.43, "beta": 70.68, "gamma": 75.24}, "sites": [["V", "2i", 0.1819, 0.1034, 0.2584], ["V", "2i", 0.1872, 0.0936, 0.7611], ["V", "2i", 0.281, 0.6294, 0.5848], ["V", "2i", 0.2897, 0.6285, 0.0823], ["O", "2i", 0.0273, 0.1721, 0.019], ["O", "2i", 0.0843, 0.3898, 0.2575], ["O", "2i", 0.1703, 0.7752, 0.298], ["O", "2i", 0.2063, 0.947, 0.5649], ["O", "2i", 0.3541, 0.334, 0.5907], ["O", "2i", 0.3994, 0.5323, 0.8401], ["O", "2i", 0.4713, 0.8975, 0.8624]], "relaxed_in": "optB88-vdW", "starting_structure": "a measured one from the Crystallography Open Database"}, "notes_on_the_results": {"notes": ["Sound, from the elastic constants by VASP's optB88-vdW: in a polycrystal 8.30 km/s lengthwise and 4.31 in shear, from a bulk modulus of 208 GPa, a shear modulus of 87.7 GPa and a density of 4.72 g/cm³. Its acoustic impedance is 39.2 MRayl.", "The three waves' speeds in km/s are 7.91, 4.83 and 4.19 along a; 8.22, 4.60 and 4.10 along b; 8.47, 4.51 and 3.70 along c. Over all directions they range from 3.52 to 8.74.", "Debye temperature: 662 K, from a mean speed of 4.81 km/s, which is over the single crystal's directions and weights the slowest waves most.", "Cahill's model gives 1.47 W/(m K) at 300 K for the conductivity that its lattice would have as a glass, which is roughly the least that it could have.", "In optB88-vdW it is a metal, whose electrons carry and scatter heat, so Slack's estimate is left out."]}, "run_times": {"this_calculation": ["The learned potential PET-OMat, finite-difference Hessian to precondition DFT's relaxation, 13 runs (22 atoms): 13 to 20 s each on 4 vCPUs, summing to 3.4 min.", "VASP, optB88-vdW relaxation in a fixed cell for the elastic constants, 13 runs (22 atoms, 504 k-points, spin-polarised): from 2.8 h (5 steps) to 8.1 h (11 steps) on 32 vCPUs, summing to 60 h.", "Together these used 1924 vCPU-hours."]}}